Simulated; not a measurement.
{"series": "F at the O vacancy of amorphous Al₂O₃ in a stack of Al₂O₃ on As-terminated In₀.₅Ga₀.₅As(001), by its depth at interface 1, the upper As-terminated (001) face of In₀.₅Ga₀.₅As under Al₂O₃", "what_changes": "its depth, and with it the local bonds and strain, which differ from site to site", "about": "These values are gathered from the members' own records, and the series may have further members that aren't given here. A pair of members is compared in the methods that have both. The methods disagree on it if two put it in opposite orders, each by more than any stated margin, and it's otherwise too close to tell if one is within that margin. Signs are counted likewise. A percentage is null where the mean size is within the margin. Agreement between methods doesn't show that they're right.", "quantities": [{"quantity": "the binding energy against the free atoms or radicals, in eV, with the Fermi level at mid-gap in In₀.₅Ga₀.₅As", "methods_and_checks": ["Plane-wave PAW DFT, with waves that fade out about a cutoff of 510 eV and end at 561, the one k-point (¼, ¼, ¼) and 0.01 eV of Gaussian smearing. The meta-GGA r²SCAN and the screened hybrid HSE06 each relaxed all the atoms, at a fixed lattice. The learned potential PET-MAD proposed the forms. Each defect is in its lowest held charge, and a group such as OH is whole unless a note says otherwise. A layer's band edges are calculated apart, in the same functional on a k-mesh, and lined up by the potential at its inner atoms. They are the bulk material's, and lack a thin layer's confinement, though a monolayer's are those of the lone sheet. A crystal's have r²SCAN's shift from spin–orbit coupling, which nothing else has, and a glass's lie in the tails of its bands. Against 10 measured activation energies of H₂'s reaction with dangling bonds and of the H's loss, with zero-point terms, HSE06 was 0.35 eV off on average (16% of their size). That missed our marks, but beat predicting no change between like cases. The others' mean misses were: HISS 0.36 eV (17%), r²SCAN 0.39 eV (18%). At the Si and Ge of a channel, its barriers counted from H₂ in the gas were on average 0.33 eV too low (21%), and its energies to free an H atom 0.48 eV too high (18%). Some of the measured barriers count from H₂ dissolved in the oxide, which could move that first error by 0.1 eV (6%) either way. Those are all in Si, SiGe, SiC or SiO₂, and no other material's, passivant's or step's energy was checked. r²SCAN's anharmonic X–H stretches were on average 2.6% from 12 measured ones, some of them on free surfaces. That failed our check, as it did no better between like cases than predicting no change. Against 10 measured levels of dangling bonds at Si and SiC under SiO₂, HSE06 was 0.58 eV off on average (28% of the gap). That failed our check, as it did no better between like cases than predicting no change. On Si its +1/0 levels were on average 0.31 eV too low (28%), and its 0/−1 levels 0.13 eV too high (12%). On SiC those of a C adatom over a second-layer C, which may not be the measured centre, were 2.01 eV too high (62%). Against 46 measured levels of main-group defects in bulk crystals, placed in the middle of such stacks' channels, HSE06 gave a value for 43, and was 0.13 eV off on average (7% of the gap). That missed our marks, but beat predicting no change between like cases. Against 24 measured levels of transition metals placed likewise, HSE06 was 0.18 eV off on average (13% of the gap). That passed our check. Against 9 measured levels in insulators, which are less surely assigned, HSE06 gave a value for 7, and was 0.54 eV off on average (8% of the insulator's calculated gap), mostly too low. That missed our marks, but beat predicting no change between like cases. Against 36 measured valence offsets at insulators, HSE06 was 0.73 eV off on average (36% of their size), mostly too low. That missed our marks, but beat predicting no change between like cases. HSE06's isotropic hyperfine couplings were a median of 22% from 9 measured ones. That missed our marks, but beat predicting no change between like cases. For Al₂O₃ on As-terminated In₀.₅Ga₀.₅As(001), the HSE06 barrier for holes from In₀.₅Ga₀.₅As into amorphous Al₂O₃, as a mean over its interfaces, is 1.17 eV (44%) over one laboratory's measurement. For Al₂O₃ on As-terminated In₀.₅Ga₀.₅As(001), the HSE06 barrier for electrons from the valence edge of In₀.₅Ga₀.₅As into amorphous Al₂O₃, as a mean over its interfaces, is 1.76 eV (52%) under the median of 2 laboratories' measurements. On Al₂O₃ on As-terminated In₀.₅Ga₀.₅As(001): Its faces' As was allowed to bond to the film's metal but not to O, which sets a large dipole. Seven As atoms there are threefold. In HSE06 the film's bands, and probably its defects' levels with them, lie 1.7 eV lower against the channel than on a cation-terminated (001) face, and the barrier for electrons is 1.1 eV in place of 2.8. Measured barriers are nearer the latter."], "members": [{"member": "at a depth of 1.0 Å (O246, which was bonded to three Al)", "note": "At mid-gap HSE06 has the charge 0 when bare, and +1 with the passivant. Bare: In HSE06 these atoms have left their sites in the clean stack, by up to 2.2 Å: in charge 0, As103. The energies and levels of such a charge include that rearrangement.", "HSE06": 4.74, "HISS": 4.83, "r²SCAN": 5.03}, {"member": "at a depth of 1.8 Å (O214, which was bonded to four Al)", "note": "At mid-gap HSE06 has the charge 0 when bare, and +1 with the passivant. With the passivant: In charge 0 the atoms ended in different forms in HSE06 and r²SCAN, so part of their difference is one of structure.", "HSE06": 5.98, "HISS": 6.18, "r²SCAN": 6.17}, {"member": "at a depth of 2.8 Å (O132, which was bonded to three Al)", "note": "At mid-gap HSE06 has the charge 0 when bare, and +1 with the passivant.", "HSE06": 5.88, "HISS": 6.13, "r²SCAN": 6.26}, {"member": "at a depth of 5.2 Å (O140, which was bonded to three Al)", "note": "At mid-gap HSE06 has the charge +2 when bare, and +1 with the passivant.", "HSE06": 6.0, "HISS": 6.25, "r²SCAN": 6.38}], "agreement": {"margin": 0.05, "all methods": {"on_each_member's_sign": {"agree": 4, "disagree": 0}, "on_each_pair's_order": {"agree": 4, "disagree": 1, "too_close_to_tell": 1}}, "HISS against HSE06": {"on_each_member's_sign": {"agree": 4, "disagree": 0}, "on_each_pair's_order": {"agree": 4, "disagree": 0, "too_close_to_tell": 2}, "mean_difference": 0.197, "mean_absolute_difference_as_percent_of_the_mean_size": 3.5, "mean_absolute_difference_in_changes_between_members_as_percent_of_their_mean_size": 13.7}, "r²SCAN against HSE06": {"on_each_member's_sign": {"agree": 4, "disagree": 0}, "on_each_pair's_order": {"agree": 4, "disagree": 1, "too_close_to_tell": 1}, "mean_difference": 0.31, "mean_absolute_difference_as_percent_of_the_mean_size": 5.5, "mean_absolute_difference_in_changes_between_members_as_percent_of_their_mean_size": 17.0}}}, {"quantity": "the energy that passivation takes up, in eV, with atoms exchanged with their elements and the Fermi level at mid-gap in In₀.₅Ga₀.₅As", "methods_and_checks": ["Plane-wave PAW DFT, with waves that fade out about a cutoff of 510 eV and end at 561, the one k-point (¼, ¼, ¼) and 0.01 eV of Gaussian smearing. The meta-GGA r²SCAN and the screened hybrid HSE06 each relaxed all the atoms, at a fixed lattice. The learned potential PET-MAD proposed the forms. Each defect is in its lowest held charge, and a group such as OH is whole unless a note says otherwise. A layer's band edges are calculated apart, in the same functional on a k-mesh, and lined up by the potential at its inner atoms. They are the bulk material's, and lack a thin layer's confinement, though a monolayer's are those of the lone sheet. A crystal's have r²SCAN's shift from spin–orbit coupling, which nothing else has, and a glass's lie in the tails of its bands. Against 10 measured activation energies of H₂'s reaction with dangling bonds and of the H's loss, with zero-point terms, HSE06 was 0.35 eV off on average (16% of their size). That missed our marks, but beat predicting no change between like cases. The others' mean misses were: HISS 0.36 eV (17%), r²SCAN 0.39 eV (18%). At the Si and Ge of a channel, its barriers counted from H₂ in the gas were on average 0.33 eV too low (21%), and its energies to free an H atom 0.48 eV too high (18%). Some of the measured barriers count from H₂ dissolved in the oxide, which could move that first error by 0.1 eV (6%) either way. Those are all in Si, SiGe, SiC or SiO₂, and no other material's, passivant's or step's energy was checked. r²SCAN's anharmonic X–H stretches were on average 2.6% from 12 measured ones, some of them on free surfaces. That failed our check, as it did no better between like cases than predicting no change. Against 10 measured levels of dangling bonds at Si and SiC under SiO₂, HSE06 was 0.58 eV off on average (28% of the gap). That failed our check, as it did no better between like cases than predicting no change. On Si its +1/0 levels were on average 0.31 eV too low (28%), and its 0/−1 levels 0.13 eV too high (12%). On SiC those of a C adatom over a second-layer C, which may not be the measured centre, were 2.01 eV too high (62%). Against 46 measured levels of main-group defects in bulk crystals, placed in the middle of such stacks' channels, HSE06 gave a value for 43, and was 0.13 eV off on average (7% of the gap). That missed our marks, but beat predicting no change between like cases. Against 24 measured levels of transition metals placed likewise, HSE06 was 0.18 eV off on average (13% of the gap). That passed our check. Against 9 measured levels in insulators, which are less surely assigned, HSE06 gave a value for 7, and was 0.54 eV off on average (8% of the insulator's calculated gap), mostly too low. That missed our marks, but beat predicting no change between like cases. Against 36 measured valence offsets at insulators, HSE06 was 0.73 eV off on average (36% of their size), mostly too low. That missed our marks, but beat predicting no change between like cases. HSE06's isotropic hyperfine couplings were a median of 22% from 9 measured ones. That missed our marks, but beat predicting no change between like cases. For Al₂O₃ on As-terminated In₀.₅Ga₀.₅As(001), the HSE06 barrier for holes from In₀.₅Ga₀.₅As into amorphous Al₂O₃, as a mean over its interfaces, is 1.17 eV (44%) over one laboratory's measurement. For Al₂O₃ on As-terminated In₀.₅Ga₀.₅As(001), the HSE06 barrier for electrons from the valence edge of In₀.₅Ga₀.₅As into amorphous Al₂O₃, as a mean over its interfaces, is 1.76 eV (52%) under the median of 2 laboratories' measurements. On Al₂O₃ on As-terminated In₀.₅Ga₀.₅As(001): Its faces' As was allowed to bond to the film's metal but not to O, which sets a large dipole. Seven As atoms there are threefold. In HSE06 the film's bands, and probably its defects' levels with them, lie 1.7 eV lower against the channel than on a cation-terminated (001) face, and the barrier for electrons is 1.1 eV in place of 2.8. Measured barriers are nearer the latter."], "members": [{"member": "at a depth of 1.0 Å (O246, which was bonded to three Al)", "note": "At mid-gap HSE06 has the charge 0 when bare, and +1 with the passivant. Bare: In HSE06 these atoms have left their sites in the clean stack, by up to 2.2 Å: in charge 0, As103. The energies and levels of such a charge include that rearrangement.", "HSE06": -3.96, "HISS": -4.18, "r²SCAN": -4.18}, {"member": "at a depth of 1.8 Å (O214, which was bonded to four Al)", "note": "At mid-gap HSE06 has the charge 0 when bare, and +1 with the passivant. With the passivant: In charge 0 the atoms ended in different forms in HSE06 and r²SCAN, so part of their difference is one of structure.", "HSE06": -5.2, "HISS": -5.53, "r²SCAN": -5.32}, {"member": "at a depth of 2.8 Å (O132, which was bonded to three Al)", "note": "At mid-gap HSE06 has the charge 0 when bare, and +1 with the passivant.", "HSE06": -5.11, "HISS": -5.49, "r²SCAN": -5.4}, {"member": "at a depth of 5.2 Å (O140, which was bonded to three Al)", "note": "At mid-gap HSE06 has the charge +2 when bare, and +1 with the passivant.", "HSE06": -5.23, "HISS": -5.6, "r²SCAN": -5.53}], "agreement": {"margin": 0.05, "all methods": {"on_each_member's_sign": {"agree": 4, "disagree": 0}, "on_each_pair's_order": {"agree": 4, "disagree": 1, "too_close_to_tell": 1}}, "HISS against HSE06": {"on_each_member's_sign": {"agree": 4, "disagree": 0}, "on_each_pair's_order": {"agree": 4, "disagree": 0, "too_close_to_tell": 2}, "mean_difference": -0.325, "mean_absolute_difference_as_percent_of_the_mean_size": 6.7, "mean_absolute_difference_in_changes_between_members_as_percent_of_their_mean_size": 13.3}, "r²SCAN against HSE06": {"on_each_member's_sign": {"agree": 4, "disagree": 0}, "on_each_pair's_order": {"agree": 4, "disagree": 1, "too_close_to_tell": 1}, "mean_difference": -0.232, "mean_absolute_difference_as_percent_of_the_mean_size": 4.8, "mean_absolute_difference_in_changes_between_members_as_percent_of_their_mean_size": 15.6}}}]}